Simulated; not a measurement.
{"formula": "Pt3Si", "space_group": "Pnma", "property": "dilute substitutional solute", "of": {"solute": "Sb"}, "method": {"name": "r²SCAN supercell, relaxed in a fixed cell and corrected for its strain", "program": "dft", "known_error": "In pure non-magnetic metals, plain r²SCAN missed 22 measured heats of solution by 0.13 eV on average and up to 0.5, 32 changes of volume by 0.6 Å³ and up to 3.8, with transition metals' the worst, and 18 bindings with a vacancy by 0.07 eV and up to 0.2, and all three heats at saturation were 0.3 to 0.7 eV too high; no compound was checked."}, "notes": ["One atom of Sb took the place of one of Si or Pt in a supercell of 64 atoms that repeats every 11.0 Å, and the atoms were relaxed in the fixed cell. Each of three unlike sites was calculated.", "An element's sites are numbered in the order in which the structure lists them.", "The values leave out spin–orbit coupling."], "values": {"replaces": "Si", "heat_of_solution_from_its_element_eV": -0.33, "chemical_potential_of_the_replaced_atom_for_that_heat_from_its_element_eV": -2.41, "heat_of_solution_at_saturation_eV": 0.73, "change_of_volume_Å3_per_solute_atom": 9.7}, "structure": {"cell": {"a": 5.656, "b": 7.574, "c": 5.54}, "sites": [["Pt", "4c", 0.0043, 0.25, 0.0796], ["Pt", "8d", 0.1807, 0.0482, 0.6867], ["Si", "4c", 0.4127, 0.25, -0.0023]], "relaxed_in": "r²SCAN", "starting_structure": "a calculated one from the Materials Project"}, "ground_state": {"method": "r²SCAN", "program": "dft", "energy_above_hull_meV_per_atom": 72, "magnetic_order": "none"}, "notes_on_the_results": {"notes": ["Its heat of solution on Si is −0.33 eV, counted from rhombohedral Sb (space group R-3m), so dissolving it gives off heat. By these energies the host lies above a mixture of other phases, and so can't grow in equilibrium. The conditions that those would set stand in for its growth, with a chemical potential, counted from the element at 0 K, of −2.41 eV for Si. The heat would be 2.10 eV on Pt1 and 2.27 eV on Pt2. At saturation the heat on Si is 0.73 eV, with chemical potentials, counted from the elements at 0 K, of −1.06 eV for Sb and −2.41 eV for Si, in equilibrium with solid Pt₅Si₂ from our own calculations and solid Pt₅Sb₂ (structure by analogy). That heat depends on how stable solid Pt₅Si₂ and solid Pt₅Sb₂ really are, for which only a predicted structure was used. The higher the heat at saturation, the less dissolves. The host lies 72 meV per atom above its competing phases of other formulas, and is taken as level with them for the chemical potentials, which is a convention: setting them by the host and some of those phases could move a heat by many times that much.", "With the Sb on Si, relaxing moves the nearest atoms: 8 Pt by 0.07 to 0.22 Å outwards. The Sb ends 0.03 Å off the site, and as nearest neighbours has 8 Pt at 2.57 to 2.72 Å. By the cell's stress and the host's bulk modulus, each atom of Sb would swell the crystal by 9.7 Å³, or 66% of a mean atom's volume. For the fixed cell's strain, 0.05 eV has been taken off its energy there. For a large misfit, larger cells changed the heats by up to 0.2 eV in our three tests, and may change them by more. This state has no moments, and no run started with one on the solute.", "On Pt1 the Sb would change the volume by +10.2 Å³, and has 8 Pt at 2.66 to 3.09 Å and 2 Si at 2.72 to 2.88 Å. On Pt2 it would change the volume by +10.9 Å³, and has 9 Pt at 2.69 to 3.09 Å and 3 Si at 2.88 Å.", "No site between the atoms was calculated. Each cell was relaxed again after the Sb had been pushed 0.3 Å off its place, so that no symmetry could hold it. That gained no more than 0.02 eV. A lower form may still have been missed. Zero-point motion and the entropy of vibrations are left out."]}, "run_times": {"this_property": ["Choice of a supercell: 3 s on 16 vCPUs (AMD EPYC).", "r²SCAN single point (16 atoms, 576 k-points): 18 s on 16 vCPUs (AMD EPYC).", "r²SCAN single point, 8 runs: from 17 s (16 atoms, 576 k-points) to 4.5 min (64 atoms, 144 k-points) on 16 vCPUs, summing to 15 min.", "r²SCAN relaxation in a fixed cell, 9 runs (64 atoms, 16 k-points): from 47 s (5 steps) to 87 s (6 steps) on 16 vCPUs (AMD EPYC), summing to 9.7 min.", "Together these used 6.7 vCPU-hours.", "Its runs, timed or not, include those on the perfect crystal, but not any shared ones behind its elements' energies and its competing phases."]}}